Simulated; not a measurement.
{"formula": "Ta3Ni20B6", "space_group": "Fm-3m", "property": "dilute substitutional solute", "of": {"solute": "O", "on_the_site_of": "B"}, "method": {"name": "r²SCAN supercell, relaxed in a fixed cell and corrected for its strain", "program": "dft", "known_error": "In pure non-magnetic metals, plain r²SCAN missed 22 measured heats of solution by 0.13 eV on average and up to 0.5, 32 changes of volume by 0.6 Å³ and up to 3.8, with transition metals' the worst, and 18 bindings with a vacancy by 0.07 eV and up to 0.2, and all three heats at saturation were 0.3 to 0.7 eV too high; no compound was checked."}, "notes": ["One atom of O took the place of one of B in a supercell of 116 atoms that repeats every 10.5 Å, and the atoms were relaxed in the fixed cell.", "The values leave out spin–orbit coupling."], "values": {"replaces": "B", "heat_of_solution_from_its_element_eV": 0.32, "chemical_potential_of_the_replaced_atom_for_that_heat_from_its_element_eV": -1.15, "heat_of_solution_at_saturation_eV": 4.1, "change_of_volume_Å3_per_solute_atom": 2.9}, "structure": {"cell": {"a": 10.493}, "sites": [["Ta", "4a", 0, 0, 0], ["Ta", "8c", 0.25, 0.25, 0.25], ["Ni", "32f", 0.3842, 0.3842, 0.3842], ["Ni", "48h", 0, 0.1717, 0.1717], ["B", "24e", 0.2673, 0, 0]], "relaxed_in": "r²SCAN", "starting_structure": "a calculated one from the Materials Project"}, "ground_state": {"method": "r²SCAN", "program": "dft", "energy_above_hull_meV_per_atom": 0, "magnetic_order": "none"}, "notes_on_the_results": {"notes": ["Its heat of solution on B is 0.32 eV, counted from O₂ molecules. That is for the growth of the host that favours the solute most, with a chemical potential, counted from the element at 0 K, of −1.15 eV for B, in equilibrium with elemental Ni and solid TaNi₃ from the Materials Project. At saturation the heat on B is 4.10 eV, with chemical potentials, counted from the elements at 0 K, of −3.78 eV for O and −1.15 eV for B, in equilibrium with elemental Ni, solid TaNi₃ from the Materials Project and solid Ta₂O₅ (structure by analogy). That heat depends on how stable solid Ta₂O₅ really is, for which only a predicted structure was used. The higher the heat at saturation, the less dissolves there. The other elements' sites weren't calculated, and may be cheaper.", "Relaxing moves the nearest atoms: 8 Ni by 0.05 Å outwards. The O ends 0.32 Å off the site, and as nearest neighbours has 8 Ni at 1.99 to 2.30 Å. By the cell's stress and the host's bulk modulus, each atom of O would swell the crystal by 2.9 Å³, or 29% of a mean atom's volume. This state has no moments, and no run started with one on the solute.", "No site between the atoms was calculated. The cell was relaxed again after the O had been pushed 0.3 Å off its place, so that no symmetry could hold it. That gained no more than 0.02 eV. A lower form may still have been missed. Zero-point motion and the entropy of vibrations are left out."]}, "run_times": {"this_property": ["Choice of a supercell, 2 runs: 1 s each on 16 vCPUs (AMD EPYC).", "r²SCAN single point, 5 runs: from 10 s (29 atoms, 8×8×8 k-mesh) to 6.1 min (116 atoms, 128 k-points) on 16 vCPUs (Intel Xeon), summing to 9.2 min.", "r²SCAN relaxation in a fixed cell, 3 runs (116 atoms, 3×3×3 k-mesh): from 78 s (4 steps) to 5.2 min (5 steps) on 16 vCPUs (Intel Xeon), summing to 8.4 min.", "Together these used 4.7 vCPU-hours.", "Its runs, timed or not, include those on the perfect crystal, but not any shared ones behind its elements' energies and its competing phases."]}}